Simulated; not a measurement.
{"formula": "La4CuTe3", "space_group": "P2/c", "property": "orbital make-up of the electronic states", "method": {"name": "r²SCAN+rVV10, with Löwdin's projections of the states", "program": "our DFT code", "known_error": "In our tests on 61 crystals, our DFT code and VASP agreed within 0.05 eV on a centre and 1 point on a share nine times in ten, but another choice of orbitals often changes a share by 10 to 60% of itself, and typically moves a centre by 0.1 eV, or by 0.3 for an early metal's d and 0.7 for a metal's p."}, "notes": ["Our DFT code projects the states on free atoms' orbitals, made orthogonal by Löwdin's method, and our own script averages over energy, so counts and shares are approximate.", "A shell's centre is the mean energy of the middle 80% of its filled states, over all its element's atoms, and its marks are the means around their 10% and 90% points. Its count includes its share of the bonds, so a formally empty shell has one too.", "Energies are from the Fermi level, and states are counted down to −12 eV, or −17 for La 5d, Te 5s and Te 5p. A shell may have gaps between its marks, so its centre is a mean and needn't be a level. Weight in a distant band can pull a mark far out, and the centre too.", "Densities of states are of both spins, and are converged to about 5%, except beside narrow peaks and in dips. Those at the Fermi level are averaged over about 0.1 eV, so beside a steep edge they take in its tail.", "The rest of the states lies in shells that aren't named, such as most elements' outer s, or in no orbital, as between the atoms. Most metals' empty p shells aren't projected on, so their neighbours' counts and shares take in part of that weight.", "The d shell of La is wide enough to take in part of the neighbours' states, so its weight in the filled states and at the Fermi level can be too high.", "The f shell of La is empty in the free atom, so its count is mixed in from other states, and its weight in the filled states and at the Fermi level depends much on the projection.", "These states are calculated without spin–orbit coupling, which would split Te 5p."], "caution": "The crystal's structure or ground state is in some doubt; see the notes after the results.", "values": {"filled_shells": {"La 5d": {"electrons_per_atom": 2.2, "centre_eV": -2.32, "lower_mark_eV": null, "upper_mark_eV": -0.2}, "La 4f": {"electrons_per_atom": 0.2, "centre_eV": -2.17, "lower_mark_eV": -4.2, "upper_mark_eV": -0.2}, "Cu 3d": {"electrons_per_atom": 9.7, "centre_eV": -3.1, "lower_mark_eV": -3.3, "upper_mark_eV": -2.9}, "Te 5s": {"electrons_per_atom": 1.6, "centre_eV": -11.93, "lower_mark_eV": -12.2, "upper_mark_eV": -11.7}, "Te 5p": {"electrons_per_atom": 4.4, "centre_eV": -3.67, "lower_mark_eV": -4.6, "upper_mark_eV": -2.8}}, "states_at_the_fermi_level_per_eV_per_atom": 0.66, "mean_states_per_eV_per_atom_in_ranges_from_the_fermi_level": {"−1.5 to 0 eV": 0.42, "−0.3 to 0 eV": 0.75, "0 to 0.3 eV": 0.68, "0 to 1.5 eV": 1.08}, "shares_at_the_fermi_level_percent": {"La 5d": 72, "La 4f": 8, "Te 5p": 4, "Cu 3d": 1, "the rest": 14}, "states_at_the_fermi_level_per_eV_per_atom_of_its_element": {"La 5d": 0.95, "La 4f": 0.1, "Cu 3d": 0.063, "Te 5s": 0.006, "Te 5p": 0.071}}, "structure": {"cell": {"a": 7.876, "b": 9.048, "c": 7.724, "beta": 109.13}, "sites": [["La", "4g", 0.2261, 0.114, 0.0067], ["La", "4g", 0.2412, 0.3667, 0.4911], ["Cu", "2e", 0, 0.1287, 0.25], ["Te", "2e", 0, 0.6258, 0.25], ["Te", "2f", 0.5, 0.3762, 0.25], ["Te", "2f", 0.5, 0.8737, 0.25]], "relaxed_in": "r²SCAN+rVV10", "starting_structure": "a calculated one from the Alexandria database"}, "ground_state": {"method": "r²SCAN+rVV10", "program": "our DFT code", "energy_above_hull_meV_per_atom": 52, "magnetic_order": "ferromagnetic", "kind_of_order_is_decided_in_this_method": false}, "notes_on_the_results": {"notes": ["Part of La 5d lies far down, among the s bands, which pull its lower mark down to −6.6 eV, so that isn't given as a value.", "Within 1.5 eV of the Fermi level the density of states, per eV and atom and averaged over about 0.1 eV, is highest (3.64) at the upper end of that range. Unaveraged, it is under 0.002, as in a gap or a very light band, from about −2.48 to −0.93 eV.", "The remaining notes are on the crystal's structure and ground state.", "The magnetic order is undecided, since the lowest states are too close to rank with confidence. DFT often gives a metal weak moments that the real one lacks, so this one's may not be real."]}, "run_times": {"this_property": ["Our DFT code, r²SCAN+rVV10 single point with density of states (16 atoms, 100 k-points, 648-point k-mesh for the density of states, spin-polarised): 19 min on 16 vCPUs (Intel Xeon)."]}}